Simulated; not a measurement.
{"material": "amorphous Ta₇₁Ti₂₃Ba₆ oxide", "family": "optical oxide films and glasses", "design": {"base": "Ta", "second": "Ti", "second_percent": 23, "third": "Ba", "third_percent": 6, "fourth": null, "fourth_percent": 0}, "nominal_atomic_percent": {"Ba": 1.82, "O": 69.65, "Ta": 21.55, "Ti": 6.98}, "method": "One cell of this glass, which learned potentials quenched from the melt and DFT then relaxed. One cell's values scatter about the glass's. Springs kept the hot anions from pairing. So fast a quench leaves more disorder than a real glass has, and the composition may really crystallise or unmix. VASP then calculated the cells in r²SCAN+rVV10 at one k-point, without spin. A cell counts as relaxed if no force is over 0.15 eV/Å. A learned potential proposes how the ions follow a strain or a field, and directions in which it slides are pinned. That can leave one cell's modulus a fifth too high. The moduli are Voigt's averages, an upper bound. Neighbours are counted within 1.32 times the cation's usual distance to its three nearest anions, and their means are over the cations. The mean bond length averages each kind of bond's median. The formation energy is from the elements' crystals and molecules, whose runs had their own cutoff and k-meshes, with no correction. The electrons' responses are plain r²SCAN's. The spectrum is of independent electrons on a finer mesh, with the empty bands raised by HSE06's shift. Tauc's line is fitted where α is 30,000 to 200,000 per cm, and no gap is given where it ends well below the cells' lowest transitions. The index is at 633 nm, from ε∞ in a finite field, with that spectrum's dispersion.", "check_against_measurements": {"summary": "Against measurements on dense films and bulk glasses of oxides and oxynitrides, this method's mean error, and its root-mean-square error in a change, were: density 1% low and 5% (45 cases); Young's modulus 18% low and 21% (29 cases); index 1% high and 3% (34 cases); dielectric constant κ 3% low and 37% (76 cases); Tauc gap 13% low and 23% (31 cases, and 1 with no value). Over amorphous materials of all sorts, they were 1% high and 2% for 50 bond lengths, and 1% high and 13% for 53 coordination numbers. No formation energy or thermal conductivity was compared.", "properties": {"density": {"bar": "met", "least_change_taken_as_resolved": "12%"}, "Young's modulus": {"bar": "missed, with an error in a change of 21% (23% among films), against a bar of 11% and 64% for predicting no change", "least_change_taken_as_resolved": "26%"}, "refractive index": {"bar": "missed, with an error in a change of 4.1% among films, against a bar of 3.5% and 19% for predicting no change", "least_change_taken_as_resolved": "7%"}, "dielectric constant κ": {"bar": "missed, with an error in a change of 37% (45% among films), against a bar of 15% and 90% for predicting no change", "least_change_taken_as_resolved": "57%"}, "Tauc gap": {"bar": "missed, with an error in a change of 23%, against a bar of 9% and 39% for predicting no change", "least_change_taken_as_resolved": "26%"}, "mean bond length": {"bar": "missed, with an error in a change of 2.7% among films, against a bar of 2% and 22% for predicting no change", "least_change_taken_as_resolved": "4%"}, "mean coordination number": {"bar": "missed, with an error in a change of 13% (15% among films), against a bar of 10% and 69% for predicting no change", "least_change_taken_as_resolved": "17%"}}}, "atoms_in_the_cell": {"Ba": 2, "O": 71, "Ta": 22, "Ti": 7}, "density_g_per_cm3": 6.832, "youngs_modulus_gpa": 84.456, "mean_coordination": 5.774, "mean_bond_length_angstrom": 2.039, "formation_energy_ev_per_atom": -3.113, "static_dielectric_constant": 19.337, "refractive_index": 2.138, "tauc_gap_ev": 4.318, "bulk_modulus_gpa": 72.917, "shear_modulus_gpa": 32.31, "electronic_dielectric_constant": 4.375, "hse06_gap_between_levels_at_gamma_ev": 4.188, "failures": [], "structure_from_the_learned_potential": {"cubic_cell_side_angstrom": 11.219, "positions_angstrom": {"Ba": [[9.408, 2.439, 6.752], [1.631, 8.79, 6.962]], "O": [[1.345, 1.434, 3.151], [3.944, 5.86, 2.392], [1.42, 9.913, 3.92], [6.069, 2.203, 9.388], [2.174, 8.147, 9.715], [3.082, 4.913, 4.971], [6.64, 1.096, 2.466], [7.401, 0.604, 7.778], [3.347, 3.11, 2.073], [8.046, 4.629, 5.833], [6.187, 6.053, 0.853], [9.929, 2.305, 9.691], [7.582, 9.838, 9.244], [2.254, 6.236, 7.008], [1.077, 3.383, 6.345], [3.209, 1.335, 8.64], [0.998, 6.673, 1.924], [5.715, 3.016, 6.804], [10.645, 5.476, 11.096], [10.757, 8.464, 9.973], [7.855, 3.597, 2.779], [4.288, 7.883, 6.431], [10.362, 4.865, 6.1], [3.392, 3.567, 7.358], [8.889, 5.897, 1.565], [0.42, 4.415, 8.854], [1.354, 10.844, 9.449], [10.869, 6.79, 7.388], [9.05, 4.882, 8.426], [7.914, 6.961, 9.984], [7.247, 6.601, 7.415], [4.993, 10.896, 9.63], [5.414, 5.107, 5.393], [9.877, 11.011, 8.194], [6.371, 4.736, 9.47], [5.599, 3.623, 1.22], [7.745, 2.107, 4.786], [10.144, 8.368, 3.12], [1.92, 4.375, 0.598], [3.058, 9.982, 11.085], [7.786, 0.589, 11.093], [1.02, 9.208, 1.295], [3.891, 0.618, 3.114], [7.348, 8.084, 2.49], [5.329, 2.953, 3.984], [8.706, 7.204, 5.193], [9.083, 0.029, 2.643], [1.503, 0.398, 6.083], [3.711, 10.308, 5.363], [8.734, 10.852, 5.522], [0.597, 1.709, 8.182], [5.013, 7.963, 3.946], [6.596, 9.377, 6.637], [5.229, 7.924, 9.45], [10.194, 5.706, 3.489], [4.534, 1.194, 0.445], [1.776, 7.28, 4.227], [8.36, 3.904, 11.081], [3.658, 6.332, 10.999], [3.254, 1.891, 5.371], [3.932, 3.689, 10.164], [10.655, 11.047, 11.109], [1.186, 4.351, 3.018], [6.354, 10.427, 4.277], [6.991, 5.787, 3.405], [8.708, 9.241, 0.37], [9.054, 8.457, 7.772], [4.753, 5.617, 7.981], [4.783, 8.398, 1.085], [10.877, 3.27, 1.381], [1.913, 1.509, 0.208]], "Ta": [[5.069, 3.649, 8.6], [4.97, 1.88, 2.167], [2.406, 0.334, 4.333], [2.113, 1.976, 7.116], [5.627, 7.267, 2.244], [6.943, 4.097, 4.476], [6.665, 0.455, 9.548], [9.916, 4.207, 9.904], [3.773, 4.635, 0.583], [7.749, 0.439, 3.93], [8.234, 10.134, 7.211], [9.075, 6.205, 6.803], [8.838, 8.497, 9.816], [3.287, 0.508, 10.375], [7.392, 4.596, 1.26], [8.737, 6.987, 3.313], [1.455, 2.658, 1.669], [0.725, 5.116, 7.179], [10.947, 5.212, 1.785], [1.071, 9.363, 10.62], [5.21, 9.244, 5.299], [0.772, 8.375, 2.964]], "Ti": [[4.041, 6.109, 6.384], [4.375, 3.387, 5.592], [6.325, 6.467, 8.911], [9.077, 10.935, 0.815], [2.408, 5.66, 3.478], [10.857, 0.709, 9.358], [3.931, 8.098, 10.611]]}}, "structure_relaxed_by_dft": {"cubic_cell_side_angstrom": 11.165, "positions_angstrom": {"Ba": [[9.509, 2.444, 6.612], [1.59, 8.794, 6.943]], "O": [[1.28, 1.405, 3.129], [3.883, 5.833, 2.377], [1.397, 9.851, 3.932], [6.036, 2.187, 9.312], [2.193, 8.125, 9.646], [3.049, 4.9, 4.948], [6.619, 1.069, 2.437], [7.422, 0.606, 7.749], [3.302, 3.075, 2.042], [8.051, 4.616, 5.803], [6.137, 6.048, 0.864], [9.868, 2.244, 9.652], [7.589, 9.781, 9.216], [2.271, 6.256, 6.967], [1.027, 3.352, 6.291], [3.258, 1.354, 8.544], [0.986, 6.612, 1.944], [5.668, 3.045, 6.725], [10.575, 5.497, 11.018], [10.741, 8.409, 9.919], [7.82, 3.594, 2.764], [4.259, 7.915, 6.509], [10.367, 4.925, 6.031], [3.337, 3.596, 7.295], [8.825, 5.902, 1.531], [0.453, 4.357, 8.824], [1.413, 10.812, 9.395], [10.858, 6.754, 7.434], [9.03, 4.818, 8.375], [7.899, 6.884, 9.972], [7.203, 6.537, 7.39], [4.972, 10.81, 9.543], [5.384, 5.11, 5.34], [9.898, 10.897, 8.134], [6.305, 4.701, 9.479], [5.543, 3.616, 1.199], [7.686, 2.097, 4.771], [10.071, 8.349, 3.13], [1.871, 4.372, 0.601], [3.047, 9.95, 11.069], [7.773, 0.576, 11.051], [1.051, 9.137, 1.313], [3.858, 0.592, 3.084], [7.271, 8.083, 2.509], [5.277, 2.942, 3.937], [8.682, 7.198, 5.187], [9.086, 0.034, 2.639], [1.441, 0.407, 6.044], [3.678, 10.304, 5.375], [8.728, 10.785, 5.479], [0.619, 1.712, 8.17], [4.941, 7.896, 3.994], [6.578, 9.345, 6.617], [5.244, 7.91, 9.418], [10.098, 5.648, 3.468], [4.53, 1.188, 0.422], [1.746, 7.219, 4.25], [8.319, 3.876, 11.011], [3.666, 6.294, 10.916], [3.21, 1.899, 5.312], [3.865, 3.645, 10.095], [10.655, 10.952, 11.053], [1.127, 4.281, 3.013], [6.323, 10.372, 4.26], [6.952, 5.764, 3.408], [8.705, 9.167, 0.41], [9.004, 8.356, 7.732], [4.729, 5.59, 7.94], [4.712, 8.382, 1.115], [10.783, 3.25, 1.296], [1.9, 1.51, 0.177]], "Ta": [[5.024, 3.633, 8.542], [4.948, 1.863, 2.164], [2.374, 0.324, 4.306], [2.103, 1.965, 7.066], [5.564, 7.243, 2.265], [6.909, 4.058, 4.486], [6.648, 0.446, 9.502], [9.891, 4.158, 9.864], [3.74, 4.6, 0.569], [7.725, 0.424, 3.908], [8.233, 10.08, 7.176], [9.056, 6.207, 6.798], [8.824, 8.424, 9.789], [3.291, 0.505, 10.29], [7.342, 4.579, 1.235], [8.659, 6.957, 3.304], [1.422, 2.627, 1.648], [0.768, 5.102, 7.156], [10.86, 5.176, 1.754], [1.089, 9.338, 10.589], [5.169, 9.216, 5.311], [0.749, 8.32, 2.977]], "Ti": [[4.042, 6.145, 6.349], [4.296, 3.417, 5.528], [6.304, 6.43, 8.898], [9.059, 10.867, 0.821], [2.342, 5.62, 3.445], [10.824, 0.694, 9.313], [3.92, 8.065, 10.558]]}}, "run_times": ["melt and quench on the learned potential PET-MAD-S 1.6 (with VASP's single points, to correct its pressure), 6 runs (100 to 102 atoms): 8,078 to 9,484 s each on 4 vCPUs (AMD EPYC).", "r²SCAN+rVV10 relaxation in VASP, 6 runs (100 to 102 atoms): 565 to 3,217 s each on 16 vCPUs (AMD EPYC, Intel Xeon).", "r²SCAN response to a field in VASP, 4 runs (102 atoms): 1,446 to 3,010 s each on 16 vCPUs (AMD EPYC, Intel Xeon).", "r²SCAN+rVV10 force constants in VASP, 4 runs (102 atoms): 562 to 1,010 s each on 16 vCPUs (AMD EPYC, Intel Xeon).", "r²SCAN+rVV10 elastic constants in VASP, 6 runs (100 to 102 atoms): 980 to 1,639 s each on 16 vCPUs (AMD EPYC, Intel Xeon).", "HSE06 levels in VASP, 4 runs (102 atoms): 356 to 514 s each on 16 vCPUs (AMD EPYC).", "r²SCAN optical spectrum in VASP, 4 runs (102 atoms): 656 to 1,174 s each on 16 vCPUs (AMD EPYC, Intel Xeon).", "r²SCAN response to a field in VASP (again, by damped steps, as the Born charges had missed their sum rule) (102 atoms): 4,791 s on 16 vCPUs (AMD EPYC)."]}